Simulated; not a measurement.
{"material": "amorphous Ge₃₁Sb₂₃Te₃₀Se₁₆", "family": "infrared chalcogenide glasses", "design": {"base": "Ge", "second": "Te", "second_percent": 30, "third": "Se", "third_percent": 16, "fourth": "Sb", "fourth_percent": 23}, "nominal_atomic_percent": {"Ge": 31.0, "Sb": 23.0, "Se": 16.0, "Te": 30.0}, "method": "One cell of this glass, which learned potentials quenched from the melt and DFT then relaxed. One cell's values scatter about the glass's. The melts were cooled under a load, which was chosen to bring six trial glasses near their measured densities. So fast a quench leaves more disorder than a real glass has, and the composition may really crystallise or unmix. VASP then calculated the cells in r²SCAN+rVV10 at one k-point, without spin. A cell counts as relaxed if no force is over 0.15 eV/Å. A learned potential proposes how the ions follow a strain or a field, and directions in which it slides are pinned. That can leave one cell's modulus a fifth too high. The moduli are Voigt's averages, an upper bound. Neighbours are counted within 0.4 Å of the sum of their covalent radii but not across four-membered rings, and their means are over the atoms. The mean bond length averages each kind of bond's median. The formation energy is from the elements' crystals and molecules, whose runs had their own cutoff and k-meshes, with no correction. The electrons' responses are plain r²SCAN's. The spectrum is of independent electrons on a finer mesh, with the empty bands raised by HSE06's shift. Tauc's line is fitted where α is 100,000 to 400,000 per cm. The index is at 1550 nm, from that spectrum alone. The index leaves out the defects' absorption, below the Tauc gap or under 0.25 eV in r²SCAN. A nearly gapless cell's index can be a fifth from the others'.", "check_against_measurements": {"summary": "Against measurements on chalcogenide films and glasses, this method's mean error, and its root-mean-square error in a change, were: density 3% low and 4% (32 cases, and 1 with no value); Young's modulus 14% low and 20% (32 cases); index 7% high and 11% (18 cases); dielectric constant κ 4% high and 24% (8 cases, and 2 with no value); Tauc gap 22% low and 29% (27 cases). Over amorphous materials of all sorts, they were 1% high and 2% for 50 bond lengths, and 1% high and 13% for 53 coordination numbers. Between like materials the Tauc gap did no better than predicting no change. There were too few cases to judge dielectric constant κ. No formation energy or thermal conductivity was compared.", "properties": {"density": {"bar": "met", "least_change_taken_as_resolved": "10%"}, "Young's modulus": {"bar": "missed, with an error in a change of 20%, against a bar of 13% and 44% for predicting no change", "least_change_taken_as_resolved": "22%"}, "refractive index": {"bar": "missed, with an error in a change of 11%, against a bar of 3.5% and 22% for predicting no change", "least_change_taken_as_resolved": "13%"}, "mean bond length": {"bar": "missed, with an error in a change of 2.7% among films, against a bar of 2% and 22% for predicting no change", "least_change_taken_as_resolved": "4%"}, "mean coordination number": {"bar": "missed, with an error in a change of 13% (15% among films), against a bar of 10% and 69% for predicting no change", "least_change_taken_as_resolved": "17%"}}, "failed": {"Tauc gap, between like materials": "an error in a change of 29%, against a bar of 9% and 24% for predicting no change"}}, "atoms_in_the_cell": {"Ge": 32, "Sb": 24, "Se": 16, "Te": 31}, "density_g_per_cm3": 5.285, "youngs_modulus_gpa": 24.263, "mean_coordination": 2.913, "mean_bond_length_angstrom": 2.663, "formation_energy_ev_per_atom": 0.013, "bulk_modulus_gpa": 19.701, "shear_modulus_gpa": 9.37, "failures": [], "structure_from_the_learned_potential": {"cubic_cell_side_angstrom": 14.687, "positions_angstrom": {"Ge": [[5.183, 1.972, 14.411], [6.331, 6.311, 0.705], [7.828, 11.882, 8.281], [4.08, 10.611, 8.449], [7.955, 5.381, 8.779], [3.011, 0.907, 4.819], [10.861, 3.271, 1.412], [11.992, 1.023, 1.255], [13.194, 9.442, 11.413], [6.441, 6.397, 5.023], [11.028, 3.885, 7.645], [0.803, 7.259, 9.72], [2.802, 0.238, 11.2], [13.896, 8.606, 3.428], [12.075, 0.402, 5.437], [12.861, 4.629, 2.202], [12.486, 5.76, 10.846], [7.689, 10.226, 13.923], [7.865, 2.856, 6.322], [3.095, 7.127, 0.086], [11.526, 2.807, 5.448], [12.228, 11.491, 14.684], [4.265, 4.198, 4.061], [6.17, 8.252, 13.809], [10.297, 11.558, 10.703], [0.469, 13.8, 1.357], [2.648, 1.907, 0.704], [5.527, 4.424, 14.019], [11.416, 14.229, 3.159], [9.667, 9.892, 12.445], [5.445, 0.872, 4.238], [5.824, 13.011, 11.102]], "Sb": [[8.208, 13.598, 1.327], [1.847, 11.372, 9.762], [3.54, 8.44, 6.988], [11.411, 11.769, 6.871], [0.819, 3.212, 7.977], [0.004, 6.607, 6.721], [9.315, 3.244, 4.046], [10.259, 8.961, 3.92], [6.174, 10.349, 4.867], [11.961, 11.594, 2.672], [6.348, 7.192, 11.352], [0.005, 0.378, 5.747], [10.478, 5.962, 12.637], [2.502, 14.217, 8.596], [11.862, 0.203, 13.351], [0.143, 11.568, 2.848], [5.074, 12.356, 6.7], [2.971, 12.562, 4.694], [11.836, 8.935, 13.699], [9.57, 1.874, 12.701], [0.276, 12.229, 5.664], [2.594, 5.324, 7.002], [1.805, 3.686, 10.692], [9.095, 6.181, 4.415]], "Se": [[12.567, 7.875, 9.64], [14.323, 1.353, 1.703], [12.697, 3.855, 9.348], [10.796, 14.306, 7.298], [2.776, 14.195, 0.952], [3.534, 5.475, 13.097], [9.146, 14.647, 3.611], [6.337, 4.707, 6.897], [2.383, 2.713, 3.275], [10.428, 12.747, 13.673], [6.567, 8.335, 6.593], [4.013, 9.233, 14.111], [11.424, 3.543, 13.643], [9.847, 10.359, 8.561], [6.149, 2.882, 3.103], [0.069, 5.443, 11.732]], "Te": [[3.399, 2.058, 7.347], [8.473, 10.588, 1.651], [8.742, 13.601, 10.285], [3.391, 9.734, 4.257], [5.76, 13.416, 2.754], [4.354, 6.596, 2.39], [7.905, 1.904, 0.327], [0.808, 9.253, 7.504], [12.389, 8.758, 5.709], [14.444, 0.051, 8.555], [7.321, 4.641, 12.131], [6.157, 10.412, 10.05], [3.11, 12.477, 12.095], [0.741, 1.479, 12.17], [8.933, 2.749, 8.778], [9.05, 7.928, 10.796], [5.042, 1.524, 11.712], [0.534, 7.391, 0.372], [12.885, 11.85, 10.353], [1.032, 6.819, 4.093], [13.628, 4.077, 4.671], [9.181, 11.384, 5.149], [12.096, 7.121, 2.028], [0.32, 4.604, 0.682], [1.12, 9.132, 11.706], [14.45, 12.597, 13.811], [10.096, 6.302, 7.341], [3.472, 6.463, 9.453], [6.309, 12.413, 13.676], [6.752, 0.549, 6.505], [8.757, 6.296, 1.443]]}}, "structure_relaxed_by_dft": {"cubic_cell_side_angstrom": 14.87, "positions_angstrom": {"Ge": [[5.207, 2.18, 14.618], [6.364, 6.43, 0.636], [7.886, 12.344, 8.484], [4.185, 10.923, 8.563], [8.072, 5.517, 8.811], [3.199, 0.61, 4.973], [11.548, 3.164, 1.701], [12.282, 0.836, 1.377], [13.28, 9.454, 11.494], [6.422, 6.677, 5.162], [10.972, 3.824, 7.588], [0.839, 7.527, 10.034], [2.762, 0.222, 11.485], [14.171, 8.607, 3.21], [12.298, 0.344, 5.448], [13.343, 4.662, 2.423], [12.565, 5.798, 10.683], [7.724, 10.315, 14.12], [7.75, 3.222, 5.939], [3.118, 7.187, 0.099], [11.592, 2.759, 5.396], [12.47, 11.598, 14.577], [3.939, 4.048, 4.663], [6.207, 8.336, 13.898], [10.333, 11.69, 10.87], [0.63, 13.873, 1.165], [2.798, 1.822, 0.748], [5.551, 4.586, 14.087], [11.66, 14.208, 3.217], [9.683, 9.991, 12.581], [5.68, 0.69, 4.599], [5.844, 13.272, 11.374]], "Sb": [[8.366, 13.634, 1.385], [1.989, 11.838, 9.869], [3.702, 8.585, 7.301], [11.611, 11.795, 7.011], [0.902, 3.268, 7.884], [14.801, 6.895, 6.861], [9.642, 3.402, 3.632], [10.46, 8.94, 3.785], [6.292, 10.579, 5.018], [12.241, 11.68, 2.406], [6.377, 7.348, 11.4], [0.107, 0.349, 5.62], [10.564, 6.175, 12.497], [2.783, 14.436, 8.832], [11.868, 0.366, 13.609], [0.216, 11.669, 2.637], [5.161, 12.666, 6.786], [3.017, 12.61, 4.822], [11.845, 8.855, 13.71], [9.498, 2.076, 13.272], [0.201, 12.341, 5.455], [2.502, 5.628, 7.281], [1.638, 3.686, 10.755], [9.135, 6.283, 4.396]], "Se": [[12.726, 8.01, 9.608], [14.616, 1.131, 1.878], [12.869, 3.99, 9.088], [11.061, 14.371, 7.331], [2.966, 14.259, 0.867], [3.374, 5.382, 13.412], [9.354, 14.658, 3.626], [6.292, 5.031, 7.055], [2.574, 2.358, 3.339], [10.571, 12.993, 13.87], [6.774, 8.599, 6.742], [4.0, 9.256, 14.12], [11.285, 3.758, 14.241], [9.788, 10.661, 8.642], [6.129, 2.992, 3.866], [14.673, 5.322, 11.812]], "Te": [[3.549, 2.372, 7.019], [8.36, 10.595, 1.722], [8.955, 13.852, 10.533], [3.543, 9.679, 4.601], [5.907, 13.626, 2.851], [4.414, 6.654, 2.338], [7.756, 1.77, 0.601], [0.948, 9.428, 7.736], [12.633, 8.932, 5.522], [0.032, 14.861, 8.454], [7.145, 4.695, 12.011], [6.262, 10.755, 10.221], [3.197, 12.623, 12.346], [0.549, 1.395, 12.176], [9.027, 2.959, 9.048], [9.103, 8.069, 10.845], [4.933, 1.636, 11.985], [0.535, 7.295, 0.354], [12.91, 11.873, 10.532], [1.065, 6.909, 4.294], [13.78, 4.132, 4.962], [9.502, 11.394, 5.121], [12.258, 6.983, 1.975], [0.582, 4.547, 0.891], [0.958, 9.354, 12.032], [14.513, 13.084, 13.74], [10.218, 6.308, 7.23], [3.372, 6.478, 9.817], [6.36, 12.524, 13.94], [7.099, 0.797, 6.796], [8.783, 6.19, 1.334]]}}, "run_times": ["melt and quench on a learned NEP in LAMMPS, and an anneal on PET-MAD-S 1.6, 6 runs (97 to 103 atoms): 703 to 1,381 s each on 4 vCPUs (AMD EPYC, Intel Xeon).", "r²SCAN+rVV10 relaxation in VASP, 6 runs (97 to 103 atoms): 549 to 1,634 s each on 16 vCPUs (AMD EPYC).", "r²SCAN response to a field in VASP, with no result: 8,563 s on 16 vCPUs (AMD EPYC).", "r²SCAN+rVV10 elastic constants in VASP, 6 runs (97 to 103 atoms): 793 to 1,426 s each on 16 vCPUs (AMD EPYC, Intel Xeon).", "HSE06 levels in VASP, 4 runs (97 to 103 atoms): 159 to 264 s each on 16 vCPUs (AMD EPYC, Intel Xeon).", "r²SCAN optical spectrum in VASP, 4 runs (97 to 103 atoms): 577 to 1,432 s each on 16 vCPUs (AMD EPYC).", "r²SCAN response to a field in VASP, 3 runs (97 to 103 atoms): 2,108 to 7,063 s each on 16 vCPUs (AMD EPYC, Intel Xeon).", "r²SCAN+rVV10 force constants in VASP, 2 runs (103 atoms): 686 to 700 s each on 16 vCPUs (AMD EPYC)."]}